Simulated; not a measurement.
{"formula": "Y2GeCl2", "space_group": "P-3m1", "property": "effective masses", "method": {"name": "r²SCAN+rVV10 without spin–orbit coupling or phonons, as the bare bands' conductivity masses, averaged over each edge's carriers at 300 K", "program": "The DFT code and BoltzTraP2 26.3.1"}, "notes": ["A carrier's mass is the harmonic mean over directions.", "The distance to the next band is the least at one k-point, among the states within 0.1 eV of the edge.", "Spin–orbit coupling splits a degenerate valence top, and can make the holes' density-of-states mass lighter."], "caution": "Some of these results are doubtful; see the notes after them.", "structure": {"cell": {"a": 4.07, "c": 9.136}, "sites": [["Y", "2d", "1/3", "2/3", 0.1761], ["Ge", "1a", 0, 0, 0], ["Cl", "2d", "1/3", "2/3", 0.6544]], "relaxed_in": "r²SCAN+rVV10", "starting_structure": "a calculated one from the Open Quantum Materials Database"}, "values": {"electron_mass_mₑ": 0.32, "electron_masses_by_direction_mₑ": {"in the ab plane": 0.24, "along c": 1.0}, "electron_density_of_states_mass_mₑ": 1.1, "effective_density_of_conduction_states_at_300_K_per_cm3": 2.8e+19, "conduction_bottom_at": "M", "distance_to_the_next_conduction_band_eV": 2.31, "hole_mass_mₑ": 1.0, "hole_masses_by_direction_mₑ": {"in the ab plane": 0.69, "along c": 19}, "hole_density_of_states_mass_mₑ": 2.4, "effective_density_of_valence_states_at_300_K_per_cm3": 9.6e+19, "valence_top_at": "Γ", "distance_to_the_next_valence_band_eV": 0.0}, "ground_state": {"method": "r²SCAN+rVV10", "program": "dft", "energy_above_hull_meV_per_atom": 0, "magnetic_order": "none"}, "notes_on_the_results": {"notes": ["Two bands meet at the valence top, to within 5 meV.", "The gap of these bands, 0.24 eV, is well under HSE06's with spin–orbit coupling, 0.40, so a light band's mass is probably too light.", "The remaining notes are on the crystal's structure and ground state.", "In r²SCAN+rVV10, a gap as narrow as this crystal's is often half the real one, or less."], "on_the_method": {"known_error": "These bands' gap is far from HSE06's, which our tests don't cover, and a light band's mass can then be off by a factor of two or more."}}, "run_times": {"this_property": ["r²SCAN+rVV10 single point with band energies, 3 runs (5 atoms, 243 k-points): from 6 s (bands at 7 k-points) to 8 s (bands at 202 k-points) on 4 vCPUs (AMD EPYC), summing to 21 s.", "r²SCAN+rVV10 single point with band energies, 3 runs (5 atoms, 243 k-points): from 5 s (bands at 247 k-points) to 7 s (bands at 320 k-points) on 16 vCPUs (AMD EPYC), summing to 19 s.", "BoltzTraP2, band interpolation and Boltzmann transport (5 atoms, 3 bands, 474 irreducible k-points): 50 s on 4 vCPUs (AMD EPYC).", "Together these used 9.8 vCPU-minutes."]}}